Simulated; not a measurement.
{"formula": "In7AlAs8", "space_group": "F-43m", "property": "refractive index and optical absorption", "method": {"name": "r²SCAN+rVV10 by independent particles, moved to HSE06's gap, without excitons, local fields, phonons or spin–orbit coupling", "program": "dft", "known_error": "In our tests on 54 crystals with direct gaps over 1.2 eV, it missed the refractive index measured below the gap by 3% on average, while Abbe numbers were about a quarter too high, and absorption near the edge was often only half the measured."}, "caution": "Some of these results are doubtful; see the notes after them.", "values": {"refractive_index_at_long_wavelengths": 3.33, "electronic_permittivity": 11.1, "refractive_index_at_589_nm": 3.77, "abbe_number": null, "onset_of_direct_absorption_at_1_per_μm_eV": 0.76, "onset_above_band_gap_eV": 0.06, "onset_of_direct_absorption_at_10_per_μm_eV": 2.22, "direct_absorption_at_589_nm_per_μm": 8.6, "efficiency_of_an_ideal_solar_cell_0.5_μm_thick_by_direct_absorption_percent": 21.8}, "structure": {"cell": {"a": 12.055}, "sites": [["In", "4a", 0, 0, 0], ["In", "24g", 0.0007, 0.25, 0.25], ["Al", "4b", 0.5, 0.5, 0.5], ["As", "16e", 0.3804, 0.3804, 0.3804], ["As", "16e", 0.875, 0.875, 0.875]], "relaxed_in": "r²SCAN+rVV10", "starting_structure": "an ordered model of a disordered alloy, made by putting other elements into a structure from the Materials Project or the Crystallography Open Database and relaxing it with the learned potential PET-OMat"}, "ground_state": {"method": "r²SCAN+rVV10", "program": "dft", "energy_above_hull_meV_per_atom": 8, "magnetic_order": "none"}, "notes_on_the_results": {"notes": ["Every transition is moved up by 0.29 eV, which makes the least direct gap 0.70 eV, as in HSE06. That is also its band gap.", "The transition across r²SCAN+rVV10's least direct gap, at Γ, is allowed: its Kane energy 2|p|²/m is 14.40 eV, as a mean over polarisations. That is summed over the 3 transitions within about 0.03 eV of the lowest.", "Up to 8 eV, the mean ε₂, smoothed, has peaks of 12 at 2.7 eV, 26 at 4.6 eV and 9.9 at 6.1 eV.", "Light of 589 nm lies above the direct gap, so the index there is the real part of a complex one, which we haven't tested and which can change fast with the wavelength. The index rises by 0.9114 from 656 to 486 nm, for an Abbe number of 3.0, which doesn't count, since the crystal absorbs at or near those wavelengths.", "Sunlight (AM1.5G) offers 60.7 mA/cm² above the band gap of 0.70 eV, of which a film 500 nm thick on a mirror, with no reflection at its front, absorbs 56.1. With only the radiative loss of a perfect absorber with that gap, a film's efficiency would be 21.8%.", "Spin–orbit coupling, which is left out, narrows the band gap by 0.12 eV, and may move the onsets by as much.", "The onsets share the error of HSE06's gap. In our tests on 27 semiconductors to which it gave under 1 eV, HSE06 missed the measured gap by 0.2 eV on average.", "The remaining notes are on the crystal's structure and ground state.", "In r²SCAN+rVV10, a gap as narrow as this crystal's is often half the real one, or less."]}, "run_times": {"this_property": ["HSE06 single point (16 atoms, 4×4×4 k-mesh): 49 s on 16 vCPUs (AMD EPYC).", "r²SCAN+rVV10 single point with independent-particle optics, 2 runs (16 atoms, 4×4×4 k-mesh): 35 s (1 k-point for the optics, 21 empty bands) and 8.9 min (79 empty bands) on 4 vCPUs (AMD EPYC).", "Together these used 51 vCPU-minutes."]}}